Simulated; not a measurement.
{"formula": "LaYbSe3", "space_group": "Cmcm", "property": "electric field gradients and quadrupole couplings", "method": {"name": "r²SCAN+rVV10", "program": "dft", "known_error": "In our tests on 74 crystals, none a known magnet or with a U, 83 quadrupole couplings lay typically 10% from the measured ones, but small ones can be far off, and in four salts with nearly degenerate d orbitals Fe's Mössbauer splittings were mostly 1.6 to 3 times too large."}, "notes": ["The gradients are for atoms at rest. Vzz is the tensor's principal value of largest size. A coupling is the size of eQVzz/h, for the isotope's tabulated quadrupole moment Q (Stone, IAEA, INDC(NDS)-0833, 2021). A site's number counts its element's sites in the structure's order.", "Spin–orbit coupling is left out, which can move the gradients at and beside Yb. In our tests it moved some heavy elements' by next to nothing, and Bi's in Bi₂Se₃ by over half.", "The gradients are those of the magnetic state, whose order, uneven filling of the orbitals or slight distortion can give a site a gradient or an asymmetry that the structure's symmetry forbids. Where it makes a site's atoms differ, the largest is given. An NQR line leaves out the hyperfine field of that order, which would split it.", "The remaining notes are on the crystal's structure and ground state.", "r²SCAN binds trivalent Yb too weakly, by about 0.6 eV for each Yb atom beyond its usual error, and divalent YbCl₂ by 0.4, in our tests against measurement. It also puts Yb's filled 4f levels too high, which narrows the gap of a compound of divalent Yb or closes it.", "r²SCAN+rVV10 can give a metal moments that are too large, or that the real one lacks, and can choose the wrong order."], "caution": "Some of these results are doubtful; see the notes after them.", "structure": {"cell": {"a": 4.095, "b": 13.018, "c": 10.036}, "sites": [["La", "4c", 0, 0.2524, 0.25], ["Yb", "4a", 0, 0, 0], ["Se", "4c", 0, 0.9178, 0.25], ["Se", "8f", 0, 0.3562, 0.5634]], "relaxed_in": "r²SCAN+rVV10", "starting_structure": "a measured one from the Crystallography Open Database"}, "values": {"sites": {"La": {"Vzz_1e21_V_per_m2": -7.01, "asymmetry": 0.42, "Vzz_axis": "along a", "isotope": "139La", "quadrupole_coupling_size_MHz": 34.9, "highest_NQR_line_MHz": 7.34}, "Yb": {"Vzz_1e21_V_per_m2": null}, "Se1": {"Vzz_1e21_V_per_m2": 4.25, "asymmetry": 0.83}, "Se2": {"Vzz_1e21_V_per_m2": 2.86, "asymmetry": 0.06}}}, "ground_state": {"method": "r²SCAN+rVV10", "program": "dft", "energy_above_hull_meV_per_atom": 34, "magnetic_order": "antiferromagnetic"}, "notes_on_the_results": {"notes": ["In 10²¹ V/m², Vzz comes out as +2.64 (asymmetry 0.22) at Yb. That isn't given as a value, since the f shell may be partly filled, and this calculation can't be relied on for which of its orbitals are filled.", "At Se1 and Se2, a coarser mesh of k-points may change the gradient by up to a quarter, or by 0.04 × 10²¹ V/m² where it is small.", "Where the asymmetry is near 1, Vzz's sign and axis say little.", "The remaining notes are on the crystal's structure and ground state.", "Learned potentials relaxed some other structures of this formula and put them higher, and DFT didn't calculate them, so one may still be lower.", "With an open 4f shell on Yb, the crystal may really have a gap: in our tests r²SCAN left none in NaYbS₂, to which HSE06 gave 2.2 eV.", "Spin–orbit coupling takes the ground state's density of states at the Fermi level from 0.30 to 0.41 per eV per atom."]}, "run_times": {"this_property": ["r²SCAN+rVV10 single point with electric field gradients, with its SCF unconverged, 2 runs (20 atoms, spin-polarised): 7.0 min (180 k-points) and 16 min (352 k-points) on 16 vCPUs (AMD EPYC).", "r²SCAN+rVV10 single point with electric field gradients, 2 runs (20 atoms, spin-polarised): 5.5 min (180 k-points) and 10 min (352 k-points) on 16 vCPUs (AMD EPYC).", "Together these used 10 vCPU-hours."]}}